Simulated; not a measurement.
{"formula": "K2MnO4", "space_group": "Pnma", "property": "refractive index and optical absorption", "method": {"name": "r²SCAN+U by independent particles, moved to HSE06's gap, without excitons, local fields, phonons or spin–orbit coupling", "program": "dft", "known_error": "We have no test on magnets, and in our tests on 54 other crystals with direct gaps over 1.2 eV, it missed the refractive index measured below the gap by 3% on average."}, "notes": ["HSE06 can hold up moments and open a false gap in a compound that is really a metal, as many with one d electron or a mixed valence are.", "The onsets share the error of HSE06's gap. In our tests on 44 magnetic insulators of 3d metals, HSE06 missed the measured gap, mostly an edge of absorption, by 0.7 eV on average, and was usually too wide.", "The remaining notes are on the crystal's structure and ground state.", "In our tests on oxides, the gap in r²SCAN with a U missed measured ones by 0.5 eV on average, and was about as often too wide as too narrow.", "r²SCAN+U can choose the wrong magnetic order, or give one to a crystal that really has none."], "caution": "Some of these results are doubtful; see the notes after them.", "values": {"refractive_index_at_long_wavelengths": 1.87, "electronic_permittivity": 3.51, "refractive_index_at_589_nm": 2.04, "refractive_index_at_589_nm_by_polarisation": {"along a": 2.07, "along b": 2.03, "along c": 2.01}, "birefringence_at_long_wavelengths": 0.044, "birefringence_at_589_nm": 0.062, "abbe_number": null, "onset_of_direct_absorption_at_1_per_μm_eV": 1.95, "onset_above_band_gap_eV": 0.12, "onset_of_direct_absorption_at_10_per_μm_eV": 3.7, "direct_absorption_at_589_nm_per_μm": 1.5, "efficiency_of_an_ideal_solar_cell_0.5_μm_thick_by_direct_absorption_percent": 12.8}, "structure": {"cell": {"a": 7.628, "b": 5.812, "c": 10.321}, "sites": [["K", "4c", 0.0145, 0.25, 0.1965], ["K", "4c", 0.3377, 0.25, 0.9133], ["Mn", "4c", 0.2708, 0.25, 0.5785], ["O", "4c", 0.2038, 0.25, 0.427], ["O", "4c", 0.4848, 0.25, 0.5818], ["O", "8d", 0.1919, 0.0218, 0.6513]], "relaxed_in": "r²SCAN+U (U = 1.7 eV on Mn)", "starting_structure": "a calculated one from the Materials Project"}, "ground_state": {"method": "r²SCAN+U", "program": "dft", "energy_above_hull_meV_per_atom": 0, "magnetic_order": "ferromagnetic", "kind_of_order_is_decided_in_this_method": false}, "notes_on_the_results": {"notes": ["Every transition is moved up by 1.56 eV, which makes the least direct gap 1.83 eV, as in HSE06. That is also its band gap.", "The transition across r²SCAN+U's least direct gap, at Γ, is forbidden or nearly so: its Kane energy 2|p|²/m is under 0.01 eV. No transition at that point up to 3.0 eV higher has a mean Kane energy of 1 eV.", "Some polarisation reaches 1 per μm at 1.92 eV, and at 2.14 eV all of them do, a spread of 0.22 eV. By axis, it is first reached at 2.14 eV along a, 1.92 eV along b and 2.06 eV along c.", "Up to 9 eV, the mean ε₂, smoothed, has 7 peaks, of which the lowest in energy and the most prominent are 0.64 at 2.3 eV, 3.1 at 3.9 eV, 3.6 at 6.3 eV and 5.3 at 7.8 eV.", "Light of 589 nm lies above the direct gap, so the index there is the real part of a complex one, which we haven't tested and which can change fast with the wavelength. The mean index doesn't rise from 656 nm to 486, where it is 2.00 and 1.88, so it has no Abbe number.", "Sunlight (AM1.5G) offers 18.9 mA/cm² above the band gap of 1.83 eV, of which a film 500 nm thick on a mirror, with no reflection at its front, absorbs 9.2. With only the radiative loss of a perfect absorber with that gap, a film's efficiency would be 12.8%. That is as uncertain as the absorption near the edge.", "The shift exceeds the gap that it corrects, so the strength of the absorption near the edge is uncertain. Where that absorption is strong, the index is uncertain too, even at long wavelengths. In a magnet one shift for all transitions is crude, and those within an ion's own shell, which colour many such crystals, are missing.", "The remaining notes are on the crystal's structure and ground state.", "The magnetic order is undecided, since the lowest states are too close to rank with confidence.", "The gap depends on the order: in r²SCAN+U and on the same k-points, another state, with opposed spins and no net moment, has a gap that is 0.20 eV wider."]}, "run_times": {"this_property": ["HSE06 single point with band energies (28 atoms, 18 k-points, bands at 6 k-points, spin-polarised): 1.7 min on 16 vCPUs (Intel Xeon).", "r²SCAN+U single point with independent-particle optics, 2 runs (28 atoms, 90 k-points, spin-polarised): 60 s (1 k-point for the optics, 53 empty bands) and 18 min (113 empty bands) on 16 vCPUs (AMD EPYC).", "Together these used 5.7 vCPU-hours."]}}